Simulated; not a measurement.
{"material": "Ge/Al₀.₃₇₅Ga₀.₆₂₅P₀.₉₃₇₅Sb₀.₀₆₂₅ on ZnS₀.₃₇₅Se₀.₆₂₅(110)", "family": "junctions between semiconductors of different families", "design": {"substrate": "ZnS0.375Se0.625", "face": "110", "first": "Ge", "second": "Al0.375Ga0.625P0.9375Sb0.0625"}, "junction": "Ge/Al₀.₃₇₅Ga₀.₆₂₅P₀.₉₃₇₅Sb₀.₀₆₂₅ on ZnS₀.₃₇₅Se₀.₆₂₅(110)", "substrate": "ZnS0.375Se0.625", "face": "110", "method": "VASP. Each layer is strained to the substrate's lattice and relaxed in r²SCAN+rVV10. Its band edges are HSE06's, plus the shift that spin–orbit coupling gives the valence edge in r²SCAN. A superlattice of the two, relaxed in r²SCAN, lines them up. An alloy's conduction edge is the centre of its lowest unfolded valley. Its valence edge comes from the centre of its cell's three top levels, split again by the standard three-band formula, with its parents' calculated splitting under this strain and the cell's own strength of spin–orbit coupling.", "check_against_measurements": {"summary": "Against 14 measured junctions between families, the barrier for holes missed by 0.38 eV on average and by up to 0.75. Ten have germanium or its tin alloy as one side, six of them from one laboratory, and all ten steps came out too large in size. Only two join a III–V to a II–VI, and both came out about 0.2 eV too small. The other two, with silicon and copper chloride, came out 0.6 eV too small, and silicon-rich layers were left out of these rules after that was seen. Ten were measured on (001), where the offset depends on the interface's make-up, and all were calculated on (110). Barriers for electrons missed by 0.34 on average, their changes were no better than predicting none, and the gaps weren't scored.", "properties": {"barrier for holes": {"bar": "missed, with values 0.38 eV off on average against a bar of 0.34, though its error in a change is 0.17 where predicting no change has 0.49", "least_change_taken_as_resolved": "0.65 eV"}}, "failed": {"barrier for electrons": "an error in a change of 0.34 eV, against a bar of 0.17 and 0.33 for predicting no change"}}, "limits": "The atoms are at rest and the interfaces abrupt. Each layer is taken as coherent and uniform, whether or not it could be grown so. This method's gaps are mostly too small, by up to about 0.3 eV in cubic III–V compounds, 0.5 in cubic II–VI ones and 0.9 in ZnO, so it can close a narrow gap that is really open. Real interfaces between families mix and dope each other, which is left out. Against the centre of the top levels in cells of 256 atoms, in r²SCAN without spin–orbit coupling, an alloy's valence edge was mostly within 0.04 eV, but up to 0.12 too low in alloys of very unlike anions, whose highest, partly localised level lay up to 0.18 above it. The small cell also mixes the valleys, so the conduction edge can lie 0.3 eV above the cell's lowest level, and is then uncertain by about 0.1.", "definition": "A barrier is the step in energy that a carrier meets in passing from the first layer into the second, as the mean of the superlattice's two interfaces. For electrons it is the second layer's conduction edge less the first's, and for holes the first layer's valence edge less the second's.", "barriers_eV": {"HSE06": {"electrons": 0.192, "holes": 1.156}, "HSE06 with spin–orbit coupling": {"electrons": 0.192, "holes": 1.195}}, "alignment_as_calculated": "of type I, with both carriers in the first layer, though its smaller barrier is near enough to zero for the method's error to change the type", "first_layer": {"material": "Ge", "cell": "four atoms", "unstrained_a_by_Vegards_law_A": 5.65, "mean_strain_in_plane_percent": -1.88, "strain_along_growth_axis_percent": 0.96, "mean_tensile_stress_in_plane_GPa": -3.5, "mean_bond_lengths_A": {"Ge–Ge": 2.424}, "band_gap_eV": {"HSE06": 0.639, "HSE06 with spin–orbit coupling": 0.554}, "HSE06_valleys_above_conduction_edge_eV": {"L": [0.35, 0.35, 0.0, 0.0], "Δ": [0.32, 0.32, 0.11], "X": [0.52, 0.52, 0.15], "Γ": [0.41]}, "r2SCAN_splitting_of_top_two_valence_bands_eV": 0.12, "structure_before_relaxing": {"cell_A": [[3.92, 0.0, 0.0], [0.0, 5.544, 0.0], [0.0, 0.0, 4.041]], "symbols": ["Ge", "Ge", "Ge", "Ge"], "positions_A": [[0.0, 0.0, 1.01], [0.0, 1.386, 3.031], [1.96, 2.772, 3.031], [1.96, 4.158, 1.01]]}, "structure_after_relaxing": {"cell_A": [[3.92, 0.0, 0.0], [0.0, 5.544, 0.0], [0.0, 0.0, 4.033]], "symbols": ["Ge", "Ge", "Ge", "Ge"], "positions_A": [[-0.0, 0.011, 1.008], [0.0, 1.375, 3.025], [1.96, 2.783, 3.025], [1.96, 4.147, 1.008]]}}, "second_layer": {"material": "Al0.375Ga0.625P0.9375Sb0.0625", "cell": "one special quasirandom structure of 32 atoms", "unstrained_a_by_Vegards_law_A": 5.488, "mean_strain_in_plane_percent": 1.02, "strain_along_growth_axis_percent": -0.51, "mean_tensile_stress_in_plane_GPa": 1.9, "mean_bond_lengths_A": {"Al–P": 2.378, "Al–Sb": 2.572, "Ga–P": 2.378, "Ga–Sb": 2.555}, "band_gap_eV": {"HSE06": 1.986, "HSE06 with spin–orbit coupling": 1.941}, "HSE06_valleys_above_conduction_edge_eV": {"X": [0.0, 0.0, 0.02], "Δ": [0.04, 0.04, 0.07], "L": [0.38, 0.39, 0.54, 0.54], "Γ": [0.7]}, "splitting_of_top_two_valence_bands_from_its_parents_under_this_strain_eV": 0.086, "small_cells_own_highest_level_above_the_valence_edge_eV": 0.041, "structure_before_relaxing": {"cell_A": [[7.84, 0.0, 0.0], [0.0, 11.088, 0.0], [0.0, 0.0, 7.714]], "symbols": ["Al", "P", "Ga", "P", "Al", "P", "Ga", "P", "Al", "Sb", "Ga", "P", "Ga", "P", "Ga", "P", "Al", "P", "Ga", "P", "Ga", "P", "Ga", "P", "Ga", "P", "Al", "P", "Ga", "P", "Al", "P"], "positions_A": [[0.0, 0.0, 0.964], [0.0, 1.386, 2.893], [1.96, 2.772, 2.893], [1.96, 4.158, 0.964], [0.0, 0.0, 4.821], [0.0, 1.386, 6.75], [1.96, 2.772, 6.75], [1.96, 4.158, 4.821], [0.0, 5.544, 0.964], [0.0, 6.93, 2.893], [1.96, 8.316, 2.893], [1.96, 9.702, 0.964], [0.0, 5.544, 4.821], [0.0, 6.93, 6.75], [1.96, 8.316, 6.75], [1.96, 9.702, 4.821], [3.92, 0.0, 0.964], [3.92, 1.386, 2.893], [5.88, 2.772, 2.893], [5.88, 4.158, 0.964], [3.92, 0.0, 4.821], [3.92, 1.386, 6.75], [5.88, 2.772, 6.75], [5.88, 4.158, 4.821], [3.92, 5.544, 0.964], [3.92, 6.93, 2.893], [5.88, 8.316, 2.893], [5.88, 9.702, 0.964], [3.92, 5.544, 4.821], [3.92, 6.93, 6.75], [5.88, 8.316, 6.75], [5.88, 9.702, 4.821]]}, "structure_after_relaxing": {"cell_A": [[7.84, 0.0, 0.0], [0.0, 11.088, 0.0], [0.0, 0.0, 7.721]], "symbols": ["Al", "P", "Ga", "P", "Al", "P", "Ga", "P", "Al", "Sb", "Ga", "P", "Ga", "P", "Ga", "P", "Al", "P", "Ga", "P", "Ga", "P", "Ga", "P", "Ga", "P", "Al", "P", "Ga", "P", "Al", "P"], "positions_A": [[0.003, 0.006, 0.966], [0.002, 1.396, 2.897], [1.964, 2.767, 2.9], [1.989, 4.122, 0.943], [0.001, 0.006, 4.826], [0.003, 1.392, 6.756], [1.988, 2.733, 6.754], [1.983, 4.127, 4.85], [0.005, 5.41, 0.823], [-0.006, 6.935, 2.888], [2.084, 8.413, 2.898], [1.981, 9.743, 0.943], [0.005, 5.428, 4.944], [0.002, 6.933, 6.756], [1.971, 8.308, 6.754], [1.982, 9.744, 4.847], [3.919, 0.024, 0.951], [3.919, 1.394, 2.9], [5.878, 2.766, 2.9], [5.854, 4.125, 0.943], [3.916, 0.032, 4.85], [3.919, 1.388, 6.761], [5.854, 2.732, 6.754], [5.86, 4.13, 4.85], [3.917, 5.538, 0.959], [3.922, 6.932, 2.897], [5.739, 8.435, 2.898], [5.861, 9.748, 0.937], [3.917, 5.537, 4.833], [3.922, 6.932, 6.756], [5.875, 8.308, 6.754], [5.857, 9.75, 4.853]]}}, "superlattice_before_relaxing": {"cell_A": [[7.84, 0.0, 0.0], [0.0, 11.088, 0.0], [0.0, 0.0, 31.576]], "symbols": ["Ge", "Ge", "Ge", "Ge", "Ge", "Ge", "Ge", "Ge", "Ge", "Ge", "Ge", "Ge", "Ge", "Ge", "Ge", "Ge", "Ge", "Ge", "Ge", "Ge", "Ge", "Ge", "Ge", "Ge", "Ge", "Ge", "Ge", "Ge", "Ge", "Ge", "Ge", "Ge", "Ge", "Ge", "Ge", "Ge", "Ge", "Ge", "Ge", "Ge", "Ge", "Ge", "Ge", "Ge", "Ge", "Ge", "Ge", "Ge", "Ge", "Ge", "Ge", "Ge", "Ge", "Ge", "Ge", "Ge", "Ge", "Ge", "Ge", "Ge", "Ge", "Ge", "Ge", "Ge", "Al", "P", "Ga", "P", "Al", "P", "Ga", "P", "Al", "Sb", "Ga", "P", "Ga", "P", "Ga", "P", "Al", "P", "Ga", "P", "Ga", "P", "Ga", "P", "Ga", "P", "Al", "P", "Ga", "P", "Al", "P", "Al", "P", "Ga", "P", "Al", "P", "Ga", "P", "Al", "Sb", "Ga", "P", "Ga", "P", "Ga", "P", "Al", "P", "Ga", "P", "Ga", "P", "Ga", "P", "Ga", "P", "Al", "P", "Ga", "P", "Al", "P"], "positions_A": [[0.0, 0.011, 1.008], [0.0, 1.375, 3.025], [1.96, 2.783, 3.025], [1.96, 4.147, 1.008], [0.0, 0.011, 5.042], [0.0, 1.375, 7.058], [1.96, 2.783, 7.058], [1.96, 4.147, 5.042], [0.0, 0.011, 9.075], [0.0, 1.375, 11.092], [1.96, 2.783, 11.092], [1.96, 4.147, 9.075], [0.0, 0.011, 13.108], [0.0, 1.375, 15.125], [1.96, 2.783, 15.125], [1.96, 4.147, 13.108], [0.0, 5.555, 1.008], [0.0, 6.919, 3.025], [1.96, 8.327, 3.025], [1.96, 9.691, 1.008], [0.0, 5.555, 5.042], [0.0, 6.919, 7.058], [1.96, 8.327, 7.058], [1.96, 9.691, 5.042], [0.0, 5.555, 9.075], [0.0, 6.919, 11.092], [1.96, 8.327, 11.092], [1.96, 9.691, 9.075], [0.0, 5.555, 13.108], [0.0, 6.919, 15.125], [1.96, 8.327, 15.125], [1.96, 9.691, 13.108], [3.92, 0.011, 1.008], [3.92, 1.375, 3.025], [5.88, 2.783, 3.025], [5.88, 4.147, 1.008], [3.92, 0.011, 5.042], [3.92, 1.375, 7.058], [5.88, 2.783, 7.058], [5.88, 4.147, 5.042], [3.92, 0.011, 9.075], [3.92, 1.375, 11.092], [5.88, 2.783, 11.092], [5.88, 4.147, 9.075], [3.92, 0.011, 13.108], [3.92, 1.375, 15.125], [5.88, 2.783, 15.125], [5.88, 4.147, 13.108], [3.92, 5.555, 1.008], [3.92, 6.919, 3.025], [5.88, 8.327, 3.025], [5.88, 9.691, 1.008], [3.92, 5.555, 5.042], [3.92, 6.919, 7.058], [5.88, 8.327, 7.058], [5.88, 9.691, 5.042], [3.92, 5.555, 9.075], [3.92, 6.919, 11.092], [5.88, 8.327, 11.092], [5.88, 9.691, 9.075], [3.92, 5.555, 13.108], [3.92, 6.919, 15.125], [5.88, 8.327, 15.125], [5.88, 9.691, 13.108], [0.003, 0.006, 17.1], [0.002, 1.396, 19.03], [1.964, 2.767, 19.033], [1.989, 4.122, 17.077], [0.001, 0.006, 20.96], [0.003, 1.392, 22.89], [1.988, 2.733, 22.887], [1.983, 4.127, 20.983], [0.005, 5.41, 16.957], [7.834, 6.935, 19.022], [2.084, 8.413, 19.032], [1.981, 9.743, 17.076], [0.005, 5.428, 21.078], [0.002, 6.933, 22.89], [1.971, 8.308, 22.887], [1.982, 9.744, 20.98], [3.919, 0.024, 17.084], [3.919, 1.394, 19.033], [5.878, 2.766, 19.033], [5.854, 4.125, 17.076], [3.916, 0.032, 20.984], [3.919, 1.388, 22.894], [5.854, 2.732, 22.887], [5.86, 4.13, 20.983], [3.917, 5.538, 17.092], [3.922, 6.932, 19.03], [5.739, 8.435, 19.032], [5.861, 9.748, 17.07], [3.917, 5.537, 20.967], [3.922, 6.932, 22.89], [5.875, 8.308, 22.887], [5.857, 9.75, 20.987], [0.003, 0.006, 24.821], [0.002, 1.396, 26.752], [1.964, 2.767, 26.755], [1.989, 4.122, 24.798], [0.001, 0.006, 28.681], [0.003, 1.392, 30.611], [1.988, 2.733, 30.609], [1.983, 4.127, 28.705], [0.005, 5.41, 24.678], [7.834, 6.935, 26.743], [2.084, 8.413, 26.753], [1.981, 9.743, 24.798], [0.005, 5.428, 28.799], [0.002, 6.933, 30.611], [1.971, 8.308, 30.608], [1.982, 9.744, 28.702], [3.919, 0.024, 24.806], [3.919, 1.394, 26.755], [5.878, 2.766, 26.755], [5.854, 4.125, 24.798], [3.916, 0.032, 28.705], [3.919, 1.388, 30.616], [5.854, 2.732, 30.609], [5.86, 4.13, 28.705], [3.917, 5.538, 24.814], [3.922, 6.932, 26.752], [5.739, 8.435, 26.753], [5.861, 9.748, 24.792], [3.917, 5.537, 28.688], [3.922, 6.932, 30.611], [5.875, 8.308, 30.609], [5.857, 9.75, 28.708]]}, "superlattice_after_relaxing": {"cell_A": [[7.84, 0.0, 0.0], [0.0, 11.088, 0.0], [0.0, 0.0, 31.576]], "symbols": ["Ge", "Ge", "Ge", "Ge", "Ge", "Ge", "Ge", "Ge", "Ge", "Ge", "Ge", "Ge", "Ge", "Ge", "Ge", "Ge", "Ge", "Ge", "Ge", "Ge", "Ge", "Ge", "Ge", "Ge", "Ge", "Ge", "Ge", "Ge", "Ge", "Ge", "Ge", "Ge", "Ge", "Ge", "Ge", "Ge", "Ge", "Ge", "Ge", "Ge", "Ge", "Ge", "Ge", "Ge", "Ge", "Ge", "Ge", "Ge", "Ge", "Ge", "Ge", "Ge", "Ge", "Ge", "Ge", "Ge", "Ge", "Ge", "Ge", "Ge", "Ge", "Ge", "Ge", "Ge", "Al", "P", "Ga", "P", "Al", "P", "Ga", "P", "Al", "Sb", "Ga", "P", "Ga", "P", "Ga", "P", "Al", "P", "Ga", "P", "Ga", "P", "Ga", "P", "Ga", "P", "Al", "P", "Ga", "P", "Al", "P", "Al", "P", "Ga", "P", "Al", "P", "Ga", "P", "Al", "Sb", "Ga", "P", "Ga", "P", "Ga", "P", "Al", "P", "Ga", "P", "Ga", "P", "Ga", "P", "Ga", "P", "Al", "P", "Ga", "P", "Al", "P"], "positions_A": [[-0.005, 0.054, 0.991], [0.002, 1.479, 2.985], [1.963, 2.894, 3.021], [1.956, 4.186, 0.964], [0.0, 0.112, 5.013], [0.001, 1.474, 7.037], [1.962, 2.882, 7.06], [1.961, 4.244, 5.043], [0.0, 0.115, 9.06], [0.0, 1.473, 11.082], [1.961, 2.885, 11.106], [1.961, 4.244, 9.08], [0.0, 0.126, 13.108], [0.002, 1.401, 15.179], [1.973, 2.814, 15.093], [1.954, 4.267, 13.122], [0.001, 5.615, 1.039], [-0.002, 7.029, 3.021], [1.96, 8.438, 3.021], [1.956, 9.715, 0.952], [0.0, 5.651, 5.025], [0.0, 7.018, 7.036], [1.96, 8.428, 7.06], [1.962, 9.791, 5.042], [0.0, 5.651, 9.043], [-0.0, 7.022, 11.04], [1.959, 8.428, 11.1], [1.962, 9.794, 9.079], [-0.0, 5.692, 13.055], [0.001, 6.94, 15.132], [1.958, 8.379, 15.139], [1.956, 9.791, 13.13], [3.927, 0.037, 1.013], [3.92, 1.476, 2.994], [5.879, 2.894, 3.018], [5.885, 4.186, 0.959], [3.921, 0.112, 5.018], [3.92, 1.474, 7.037], [5.879, 2.882, 7.06], [5.88, 4.242, 5.042], [3.92, 0.116, 9.055], [3.92, 1.472, 11.074], [5.88, 2.885, 11.106], [5.88, 4.243, 9.079], [3.92, 0.108, 13.084], [3.919, 1.397, 15.129], [5.868, 2.812, 15.097], [5.887, 4.266, 13.125], [3.92, 5.606, 0.99], [3.923, 7.028, 2.989], [5.882, 8.446, 3.022], [5.886, 9.701, 0.941], [3.921, 5.655, 5.013], [3.921, 7.017, 7.038], [5.881, 8.429, 7.061], [5.88, 9.791, 5.044], [3.92, 5.655, 9.06], [3.92, 7.02, 11.078], [5.882, 8.429, 11.098], [5.879, 9.794, 9.079], [3.92, 5.674, 13.103], [3.919, 6.955, 15.175], [5.882, 8.376, 15.133], [5.885, 9.79, 13.128], [0.002, -0.073, 17.151], [0.001, 1.305, 19.078], [1.966, 2.661, 19.044], [1.997, 4.048, 17.101], [0.001, -0.088, 20.99], [0.003, 1.304, 22.91], [1.985, 2.645, 22.891], [1.982, 4.04, 20.986], [0.003, 5.303, 16.951], [7.833, 6.837, 19.017], [2.089, 8.304, 19.045], [1.985, 9.685, 17.12], [0.005, 5.343, 21.091], [0.001, 6.844, 22.91], [1.971, 8.217, 22.891], [1.98, 9.65, 20.986], [3.918, -0.032, 17.11], [3.92, 1.298, 19.075], [5.876, 2.661, 19.046], [5.845, 4.05, 17.103], [3.916, -0.065, 21.012], [3.919, 1.3, 22.915], [5.856, 2.645, 22.891], [5.861, 4.042, 20.987], [3.919, 5.477, 17.109], [3.923, 6.832, 19.068], [5.734, 8.327, 19.043], [5.856, 9.69, 17.11], [3.918, 5.446, 20.994], [3.923, 6.845, 22.908], [5.875, 8.218, 22.89], [5.86, 9.657, 20.989], [0.003, -0.085, 24.833], [0.001, 1.308, 26.757], [1.962, 2.675, 26.743], [1.986, 4.038, 24.795], [0.002, -0.095, 28.677], [0.001, 1.329, 30.584], [1.972, 2.684, 30.628], [1.986, 4.02, 28.686], [0.004, 5.331, 24.71], [7.834, 6.844, 26.798], [2.084, 8.325, 26.743], [1.979, 9.654, 24.792], [0.006, 5.3, 28.848], [0.007, 6.855, 30.623], [1.963, 8.243, 30.586], [1.984, 9.661, 28.676], [3.918, -0.067, 24.822], [3.919, 1.306, 26.767], [5.878, 2.675, 26.743], [5.856, 4.04, 24.795], [3.912, -0.053, 28.726], [3.92, 1.334, 30.635], [5.87, 2.684, 30.622], [5.856, 4.026, 28.685], [3.917, 5.449, 24.825], [3.921, 6.844, 26.759], [5.737, 8.345, 26.741], [5.862, 9.659, 24.786], [3.916, 5.424, 28.683], [3.914, 6.868, 30.568], [5.879, 8.217, 30.555], [5.852, 9.671, 28.677]]}, "run_times": ["r²SCAN+rVV10 relaxation of a strained layer in VASP, 2 runs (4 to 32 atoms): 128 to 1,737 s each on 16 vCPUs (AMD EPYC).", "r²SCAN and HSE06 levels of a strained layer in VASP, 2 runs (4 to 32 atoms): 461 to 2,371 s each on 16 vCPUs (AMD EPYC).", "r²SCAN levels of a strained layer, without and with spin–orbit coupling, in VASP, 2 runs (4 to 32 atoms): 53 to 609 s each on 16 vCPUs (AMD EPYC).", "r²SCAN relaxation of the superlattice in VASP (128 atoms): 2,044 s on 60 vCPUs (AMD EPYC)."]}